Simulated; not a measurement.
{"formula": "La2MnIr4As3", "space_group": "P-4m2", "property": "magnetic ground state among collinear orders", "method": {"name": "r²SCAN", "program": "dft", "known_error": "On metals of V to Ni other than oxides and halides in our tests, it told rightly whether a magnet has a net moment or is an antiferromagnet in 82 of 96, made strong magnets' net moments 14% too large on average, and gave moments to 13 of 22 that have no magnetic order. Its competing phases and elements may have used any of our builds. Put on one zero, their energies agreed within 0.13 meV per atom in nine of ten, but about one magnetic run in fifty ended in another state."}, "notes": ["The moments are spins alone, and a site's is that within a sphere whose radius is about 0.4 of its atom's shortest bond.", "The values with spin–orbit coupling rest on a further run, with no atom moved and the spins started along c. All the others leave it out.", "Plain r²SCAN's moments in the antiferromagnetic metals that we tested were about right where the measured ones are large, but 1 to 2 μB too high where those are about 2 μB or less. Plain r²SCAN also gives moments, small or large, to many metals that have no magnetic order."], "caution": "Some of these results are doubtful; see the notes after them.", "values": {"magnetic_order": "antiferromagnetic", "kind_of_order_is_decided_in_this_method": true, "net_moment_μB_per_formula_unit": 0.0, "site_moments_μB": {"Mn": [3.52, -3.52]}, "with_spin_orbit": {"sizes_of_spin_moments_μB": {"Mn": 3.5}}, "without_it_on_the_same_k_points": {"sizes_of_spin_moments_μB": {"Mn": 3.51}}, "list_of_orders": [{"order": "the ground state's order (spins opposed in all of the Mn–Mn pairs at 4.20 Å and none at 10.49 Å)", "energy_meV_per_magnetic_atom": -160}, {"order": "spins opposed in all of the Mn–Mn pairs at 4.20 Å and half at 10.49 Å", "energy_meV_per_magnetic_atom": -153}, {"order": "spins opposed in 3/4 of the Mn–Mn pairs at 4.20 Å and all at 10.49 Å", "energy_meV_per_magnetic_atom": -140}, {"order": "spins opposed in all of the Mn–Mn pairs at 4.20 Å and all at 10.49 Å", "energy_meV_per_magnetic_atom": -140}, {"order": "parallel spins", "energy_meV_per_magnetic_atom": 0}]}, "structure": {"cell": {"a": 4.23, "c": 10.332}, "sites": [["La", "2g", 0, 0.5, 0.2482], ["Mn", "1a", 0, 0, 0], ["Ir", "1c", 0.5, 0.5, 0.5], ["Ir", "1d", 0, 0, 0.5], ["Ir", "2g", 0, 0.5, 0.8726], ["As", "1b", 0.5, 0.5, 0], ["As", "2g", 0, 0.5, 0.6368]], "relaxed_in": "r²SCAN", "starting_structure": "a calculated one from the Alexandria database"}, "ground_state": {"method": "r²SCAN", "program": "dft", "energy_above_hull_meV_per_atom": 62}, "notes_on_the_results": {"notes": ["By their coarse meshes of k-points, the list's energies can be several meV off.", "Spins are opposed in all of the Mn–Mn pairs at 4.23 Å and in none at 5.98 Å. The spins form alternating (110) layers, 3.0 Å apart.", "This is the lowest state found from eight collinear starts. The list's distances and energies, per Mn, are from rougher runs with fewer k-points, on the structure relaxed from parallel spins. With the two compared states relaxed and with the full k-points, this state lies 201 meV per Mn below parallel spins. The list leaves out further states, from −113 up."]}}